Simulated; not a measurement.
{"formula": "La2IrZn3", "space_group": "Cm", "property": "Bader charges", "method": {"name": "r²SCAN, with Bader's analysis of the density", "program": "our DFT code", "known_error": "In our tests on over 100 crystals, our DFT code's and VASP's mean charges of an element differed by 0.01 e in the median, and by about 0.3 e at most, in perchlorates, where our DFT code's match a calculation with all the electrons."}, "notes": ["Sites are numbered by element in the order of the structure's list, and are given only where an element's atoms differ by 0.05 e or more.", "A Bader charge is not an oxidation state: in a salt it's usually smaller, and in an alloy it also counts how the atoms share the space.", "Our own script averages the atoms' charges, and gives any maximum of the density on a bond between two like atoms of a non-metal or metalloid to those atoms.", "Electrons between the atoms, as in an electride, count as an atom's unless the density has a maximum there.", "The values leave out spin–orbit coupling."], "values": {"mean_charges_e": {"La": 1.37, "Ir": -1.61, "Zn": -0.38}, "charges_of_unlike_sites_e": {"Zn1": -0.45, "Zn2": -0.46, "Zn3": -0.22}, "mean_basin_volumes_Å3": {"La": 22.5, "Ir": 26.9, "Zn": 19.0}}, "structure": {"cell": {"a": 10.294, "b": 4.425, "c": 7.285, "beta": 129.06}, "sites": [["La", "2a", 0, 0, 0], ["La", "2a", 0.1088, 0, 0.6049], ["Ir", "2a", 0.4059, 0, 0.6333], ["Zn", "2a", 0.3779, 0, 0.2238], ["Zn", "2a", 0.7156, 0, 0.028], ["Zn", "2a", 0.7336, 0, 0.4153]], "relaxed_in": "r²SCAN", "starting_structure": "a calculated one from the Alexandria database"}, "ground_state": {"method": "r²SCAN", "program": "our DFT code", "energy_above_hull_meV_per_atom": 28, "magnetic_order": "none"}, "run_times": {"this_property": ["Our DFT code, r²SCAN single point with Bader charges (6 atoms, 672 k-points): 50 s on 4 vCPUs (AMD EPYC)."]}}